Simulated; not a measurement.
{"step": "Ni(CH3CH(CH2)CH3)Cl* + H* → NiCl* + CH3CH(CH3)CH3*", "abbreviations": {"CH3CH(CH2)CH3": "isobutyl, C4H9"}, "face": "NiAl(100)", "about": "Part of a network of reactions for the thermal atomic layer deposition of NiAl on itself. The slab was cut from the crystal at rev-vdW-DF2's lattice (a = 2.881 Å), and is 8.6 Å thick, with its lowest 57% of atoms held and Al outermost. In rev-vdW-DF2 its surface energy is 26% above that of the lowest face that was tried, (110), at chemical potentials midway between those of the film's equilibria with its two neighbouring solids. In rev-vdW-DF2's tests of this slab with Cl, CO and an adatom, a finer k-mesh than the energies' moved an energy of adsorption by up to 0.02 eV (1.4%), a wider cell (where the site was the same) by 0.007 eV (0.4%), and more held layers by 0.03 eV (1.9%), where the percentages are of those energies' mean size.", "method": "Plane-wave PAW DFT in our DFT code. rev-vdW-DF2 made the structures and vibrations, from starts that learned potentials proposed, and r²SCAN+rVV10, optB88-vdW and RPBE are single points on those structures. optB88-vdW is close kin to rev-vdW-DF2, so their agreement shows little, and RPBE has no dispersion, so it binds large fragments too weakly. A star marks what is adsorbed. Each fragment is alone in its cell on a clean face, where a film that grows is crowded and rough. Energies are electronic, with no zero-point energy unless they say so. The slab is Al48Ni36, with its lowest 48 atoms held, in a cell of 1.00 nm² by 30 Å, with a dipole correction. Its k-mesh is 2×2 shifted for structures and 3×3 shifted for energies, which are extrapolated from a Gaussian smearing of 0.2 eV. Each energy had a search for lower electronic states. rev-vdW-DF2's also tested for a magnet, and the other methods have spin only where it found one. Wavenumbers are with the slab held still, so by the reduced mass the stretch of a bond to one of its atoms is too low, by up to about half where that atom is much the lighter. Reactants and products are each at their lowest found, and apart, from runs that aren't among those timed here. Atoms count as bonded within 1.22 times the sum of their covalent radii plus 0.1 Å, and hollows of different stacking aren't told apart.", "search": "The learned potential PET-MAD began 18 scans and 40 guesses with the bonds half made, and refined the lowest, which it also tried at 24 other places. Another learned potential climbed from 32 copies of the lowest tops. DFT tried 4 of the lowest paths, and a lower one may exist. Moves between sites and conformers are taken to be faster than the step. One calculator jumped between all these structures, which is the likely cause of any warning on its trajectory's energy.", "known_errors": ["Against 15 barriers of small molecules on Ru, Rh, Ir and NiAl, derived from measurements (three are those of functionals that match molecular beams, one of them RPBE), the mean absolute error was 0.41 eV (46% of the mean size) in rev-vdW-DF2, 0.50 (55%) in r²SCAN+rVV10, 0.35 (39%) in optB88-vdW and 0.16 (18%) in RPBE. On average rev-vdW-DF2 put the 7 from the gas 0.56 eV (77%) too low, the 5 splittings on the surface 0.29 eV (31%) too low and the 3 recombinations 0.28 eV (22%) too high. In rev-vdW-DF2, 29 differences between them of over 0.2 eV (0.87 on average) were 58% off, and 86% had the right sign. So rev-vdW-DF2 missed our pass mark (0.2 eV and 25%, with differences under 50% off and 85% right in sign). RPBE met it. Trends between faces are barely tested. No measured case had a halogen, a precursor or a large ligand, or was on Mo or a silicide.", "In all 26 whole reactions that were checked against tabulated enthalpies (of metal halides, carbonyls and RuO₄), all four methods put the way from the gaseous precursor to the film too far uphill, by a mean 1.6 to 1.9 eV a molecule (47% to 57% of the mean size). Their spread doesn't show this error, and how it's shared among the steps is unknown.", "A random 162 steps were searched again on PET-MAD alone, about three times as hard and from another seed. In rev-vdW-DF2 its top was over 0.1 eV lower (about 14% of a typical barrier) in 24, and that much higher in 11. Only 10 of the lower ones were converged saddles that lead to the products, and those were at most 0.5 eV lower.", "As a test of the program alone, VASP made r²SCAN+rVV10 single points on the same structures for 1099 steps of smaller fragments without spin. Its barriers differed from our DFT code's by a mean 0.004 eV (0.6% of their mean size), and by at most 0.03."], "outcome": "The top is a saddle that was converged on DFT's forces, with a negative curvature along its mode. DFT relaxations from its two sides gave the structures before and after it. Those could stop at 0.05 eV/Å, so either may be a shelf and no true minimum.", "top_above_the_reactants_eV": {"rev-vdW-DF2": 0.99, "r²SCAN+rVV10": 1.02, "optB88-vdW": 1.08, "RPBE": 0.73, "range": "0.35 eV, 37% of their mean size (0.09 eV without RPBE)"}, "reaction_energy_eV": {"rev-vdW-DF2": 0.34, "r²SCAN+rVV10": 0.52, "optB88-vdW": 0.36, "RPBE": -0.09, "range": "0.61 eV, 186% of their mean size (0.18 eV without RPBE)", "signs": "differ, but only by RPBE's"}, "rates": {"about": "By transition-state theory, at kT/h over the highest in free energy of the top and the two sides, with no tunnelling, diffusion or count of equivalent paths. Where two fragments meet, a constant is per site, and is to be multiplied by both coverages. The adsorbate's atoms vibrate harmonically on a rigid slab, with imaginary modes and those under 50 cm⁻¹ raised to that, which understates the entropy of what is loosely bound.", "°C": [200, 300, 400], "forward": {"rev-vdW-DF2_zero_point_change_to_the_top_eV": 0.05, "rev-vdW-DF2_prefactor_over_the_top_at_300_°C_per_s": "2.1e+13", "log10_rate_constant_per_s": {"rev-vdW-DF2": [2.2, 4.2, 5.6], "r²SCAN+rVV10": [1.9, 3.9, 5.4], "optB88-vdW": [1.3, 3.5, 4.9], "RPBE": [5.0, 6.5, 7.6], "range": [3.7, 3.0, 2.7], "range_without_RPBE": [0.9, 0.7, 0.7]}}, "backward": {"rev-vdW-DF2_zero_point_change_to_the_top_eV": -0.11, "rev-vdW-DF2_prefactor_over_the_top_at_300_°C_per_s": "6.3e+11", "log10_rate_constant_per_s": {"rev-vdW-DF2": [6.0, 7.0, 7.8], "r²SCAN+rVV10": [7.5, 8.3, 8.8], "optB88-vdW": [5.2, 6.4, 7.2], "RPBE": [4.2, 5.5, 6.5], "range": [3.3, 2.8, 2.3], "range_without_RPBE": [2.3, 1.9, 1.6]}}}, "in_rev-vdW-DF2": {"apart": {"Ni(CH3CH(CH2)CH3)Cl*": "Ni to 4 Al and 1 Ni; C to 1 Al; Cl to 1 Al", "H*": "H to 1 Al", "NiCl*": "Ni to 4 Al and 1 Ni; Cl to 1 Al", "CH3CH(CH3)CH3*": "no bond to the slab"}, "along_the_path": {"before": {"eV_against_the_top_on_the_structures_mesh": -0.74, "parting_Ni1–C2_Å": 2.06, "forming_C2–H16_Å": 2.83, "bonded": "Ni to 4 Al and 1 Ni; C to 1 Al; Cl to 1 Al; H to 1 Al"}, "top": {"eV_against_the_top_on_the_structures_mesh": 0.0, "parting_Ni1–C2_Å": 2.07, "forming_C2–H16_Å": 1.62, "bonded": "Ni to 4 Al and 1 Ni; Cl to 1 Al; H to 1 Al"}, "after": {"eV_against_the_top_on_the_structures_mesh": -0.61, "parting_Ni1–C2_Å": 2.91, "forming_C2–H16_Å": 1.13, "bonded": "Ni to 4 Al and 1 Ni; Cl to 1 Al"}}, "at_the_top": {"bonds_to_the_slab_Å": {"Ni1–Al(s)": [2.33, 2.37, 2.45, 2.54], "Ni1–Ni(s)": [2.7], "Cl15–Al(s)": [2.25], "H16–Al(s)": [2.02]}, "own_bonds_Å": {"Ni1–C2": 2.07, "C2–C5": 1.53, "C5–C7": 1.54, "C5–C11": 1.53, "Ni1–Cl15": 2.49, "Ni1–H16": 1.52}, "bader_charge_e": -2.08, "bader_charges_e": {"Ni1": -1.0, "C2": -0.16, "C5": 0.09, "C7": 0.03, "C11": 0.01, "Cl15": -0.78}, "work_function_eV": {"clean": 4.22, "with_it": 4.16}, "d_band_centre_of_the_bonded_atoms_when_clean_eV": -1.98, "largest_move_of_a_slab_atom_Å": 0.11, "wavenumbers_cm-1": "902i 31 42 46 77 98 119 136 165 187 213 229 243 264 281 373 397 498 637 729 812 901 920 938 979 1033 1119 1144 1181 1290 1315 1346 1362 1386 1428 1437 1448 1452 1836 2914 2925 2928 2934 2972 2991 2996 3002 3007", "structure_Å": "Ni1 0.00 0.00 1.32; C2 0.63 -0.81 3.12; H3 1.00 -1.85 3.00; H4 -0.44 -0.84 3.39; C5 1.45 -0.06 4.17; H6 1.17 1.01 4.12; C7 1.08 -0.59 5.56; H8 0.01 -0.46 5.77; H9 1.32 -1.66 5.65; H10 1.64 -0.05 6.34; C11 2.95 -0.18 3.93; H12 3.25 0.25 2.95; H13 3.27 -1.24 3.94; H14 3.52 0.36 4.70; Cl15 -0.65 2.19 2.30; H16 1.41 -0.12 1.89; Ni(s) -0.10 0.16 -1.37; Al(s) -0.53 2.13 0.06; Al(s) 1.93 0.50 0.03; Al(s) -2.09 -0.35 0.09; Al(s) 0.22 -1.90 0.00"}}, "run_times": ["a search for a fragment's poses with the learned potential PET-MAD (99 atoms): 729 s on 16 vCPUs (Intel Xeon).", "a search for a step's saddles with the learned potential PET-MAD (100 atoms): 2,453 s on 16 vCPUs (Intel Xeon).", "rev-vdW-DF2 search for a saddle and its ends in our DFT code, with the learned potential PET-MAD choosing the steps, 2 runs (100 atoms): 1,332 to 1,708 s each on 16 vCPUs (Intel Xeon).", "rev-vdW-DF2 relaxation of a slab in our DFT code (84 atoms): 53 s on 16 vCPUs (Intel Xeon).", "rev-vdW-DF2 single point on a slab in our DFT code, with a search for lower electronic states, 3 runs (84 to 100 atoms): 39 to 587 s each on 16 vCPUs (AMD EPYC).", "r²SCAN+rVV10 single point on a slab in our DFT code, with a search for lower electronic states, 2 runs (84 to 100 atoms): 169 to 488 s each on 16 vCPUs (AMD EPYC, Intel Xeon).", "optB88-vdW single point on a slab in our DFT code, with a search for lower electronic states, 2 runs (84 to 100 atoms): 180 to 206 s each on 16 vCPUs (Intel Xeon).", "RPBE single point on a slab in our DFT code, with a search for lower electronic states, 2 runs (84 to 100 atoms): 40 to 71 s each on 16 vCPUs (AMD EPYC, Intel Xeon).", "searches for saddles and their ends with a learned potential, and not DFT (100 atoms): 24 s on one shared H100.", "rev-vdW-DF2 force constants of an adsorbate by finite differences in our DFT code, 3 runs (100 atoms): 403 to 560 s each on 16 vCPUs (AMD EPYC)."]}